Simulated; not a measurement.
{"material": "amorphous Nb₃₄Te₆₆ oxide", "family": "optical oxide films and glasses", "design": {"base": "Te", "second": "Nb", "second_percent": 34, "third": null, "third_percent": 0, "fourth": null, "fourth_percent": 0}, "nominal_atomic_percent": {"Nb": 10.73, "O": 68.45, "Te": 20.82}, "method": "One cell of this glass, which learned potentials quenched from the melt and DFT then relaxed. One cell's values scatter about the glass's. Springs kept the hot anions from pairing. So fast a quench leaves more disorder than a real glass has, and the composition may really crystallise or unmix. VASP then calculated the cells in r²SCAN+rVV10 at one k-point, without spin. A cell counts as relaxed if no force is over 0.15 eV/Å. A learned potential proposes how the ions follow a strain or a field, and directions in which it slides are pinned. That can leave one cell's modulus a fifth too high. The moduli are Voigt's averages, an upper bound. Neighbours are counted within 1.32 times the cation's usual distance to its three nearest anions, and their means are over the cations. The mean bond length averages each kind of bond's median. The formation energy is from the elements' crystals and molecules, whose runs had their own cutoff and k-meshes, with no correction. The electrons' responses are plain r²SCAN's. The spectrum is of independent electrons on a finer mesh, with the empty bands raised by HSE06's shift. Tauc's line is fitted where α is 30,000 to 200,000 per cm, and no gap is given where it ends well below the cells' lowest transitions. The index is at 633 nm, from ε∞ in a finite field, with that spectrum's dispersion.", "check_against_measurements": {"summary": "Against measurements on dense films and bulk glasses of oxides and oxynitrides, this method's mean error, and its root-mean-square error in a change, were: density 1% low and 5% (45 cases); Young's modulus 18% low and 21% (29 cases); index 1% high and 3% (34 cases); dielectric constant κ 3% low and 37% (76 cases); Tauc gap 13% low and 23% (31 cases, and 1 with no value). Over amorphous materials of all sorts, they were 1% high and 2% for 50 bond lengths, and 1% high and 13% for 53 coordination numbers. No formation energy or thermal conductivity was compared.", "properties": {"density": {"bar": "met", "least_change_taken_as_resolved": "12%"}, "Young's modulus": {"bar": "missed, with an error in a change of 21% (23% among films), against a bar of 11% and 64% for predicting no change", "least_change_taken_as_resolved": "26%"}, "refractive index": {"bar": "missed, with an error in a change of 4.1% among films, against a bar of 3.5% and 19% for predicting no change", "least_change_taken_as_resolved": "7%"}, "dielectric constant κ": {"bar": "missed, with an error in a change of 37% (45% among films), against a bar of 15% and 90% for predicting no change", "least_change_taken_as_resolved": "57%"}, "Tauc gap": {"bar": "missed, with an error in a change of 23%, against a bar of 9% and 39% for predicting no change", "least_change_taken_as_resolved": "26%"}, "mean bond length": {"bar": "missed, with an error in a change of 2.7% among films, against a bar of 2% and 22% for predicting no change", "least_change_taken_as_resolved": "4%"}, "mean coordination number": {"bar": "missed, with an error in a change of 13% (15% among films), against a bar of 10% and 69% for predicting no change", "least_change_taken_as_resolved": "17%"}}}, "atoms_in_the_cell": {"Nb": 10, "O": 67, "Te": 21}, "density_g_per_cm3": 5.352, "youngs_modulus_gpa": 55.2, "mean_coordination": 4.71, "mean_bond_length_angstrom": 1.972, "formation_energy_ev_per_atom": -1.721, "bulk_modulus_gpa": 38.296, "shear_modulus_gpa": 21.909, "failures": [], "structure_from_the_learned_potential": {"cubic_cell_side_angstrom": 11.22, "positions_angstrom": {"Nb": [[3.359, 6.611, 2.288], [9.688, 8.498, 8.314], [1.048, 8.579, 1.207], [5.403, 9.287, 4.385], [8.866, 4.856, 4.588], [0.882, 4.601, 2.447], [4.038, 7.518, 10.371], [6.341, 6.985, 2.292], [10.516, 7.808, 5.439], [3.948, 3.929, 0.368]], "O": [[10.622, 4.402, 3.648], [5.766, 10.789, 3.549], [6.794, 0.906, 6.575], [4.102, 5.925, 0.38], [10.771, 0.479, 5.285], [7.225, 5.477, 5.46], [2.79, 6.847, 9.24], [7.392, 3.347, 7.784], [2.876, 4.824, 6.269], [2.778, 6.425, 4.114], [0.185, 3.891, 1.021], [6.785, 5.64, 0.836], [10.8, 9.443, 6.829], [1.223, 6.529, 1.976], [6.008, 8.053, 0.652], [5.163, 3.747, 10.064], [4.979, 0.779, 9.276], [2.887, 4.659, 2.092], [3.028, 8.0, 0.836], [2.832, 0.656, 10.711], [9.065, 1.932, 9.892], [6.294, 9.472, 6.033], [9.779, 4.724, 6.363], [2.224, 2.612, 7.884], [0.748, 4.854, 8.196], [1.383, 0.054, 7.344], [7.478, 11.135, 9.638], [7.023, 8.211, 3.718], [4.599, 2.689, 7.205], [7.746, 8.461, 8.845], [7.964, 4.356, 10.101], [8.399, 9.106, 0.119], [9.186, 7.487, 6.732], [8.524, 0.441, 3.633], [9.788, 6.995, 9.58], [1.04, 10.39, 0.573], [4.95, 7.223, 5.559], [1.616, 2.889, 3.342], [8.578, 10.183, 7.213], [8.358, 7.224, 1.962], [5.08, 5.688, 2.785], [7.811, 4.678, 2.995], [4.679, 8.071, 2.849], [0.651, 6.102, 5.725], [9.6, 6.588, 4.33], [0.34, 1.361, 10.329], [2.863, 0.431, 2.907], [2.497, 3.66, 10.685], [2.743, 1.364, 5.361], [11.065, 0.422, 2.425], [5.343, 5.15, 7.38], [0.747, 8.084, 10.674], [1.21, 8.393, 5.123], [5.678, 7.098, 9.522], [4.015, 2.378, 1.53], [10.573, 8.579, 1.906], [7.267, 0.209, 1.037], [6.864, 2.996, 0.866], [4.104, 9.426, 9.966], [9.759, 9.093, 4.301], [10.684, 2.604, 7.816], [3.568, 9.687, 5.032], [2.08, 9.136, 2.795], [10.101, 10.057, 9.386], [0.415, 7.634, 8.07], [8.332, 2.921, 5.13], [8.946, 2.317, 2.038]], "Te": [[1.38, 1.005, 0.762], [3.076, 1.051, 7.215], [8.207, 4.379, 1.057], [7.23, 1.43, 2.425], [2.457, 6.834, 5.906], [0.547, 6.5, 9.554], [10.637, 2.946, 9.695], [3.378, 2.174, 3.488], [8.793, 8.991, 2.591], [0.313, 4.08, 6.535], [6.299, 6.626, 6.695], [6.932, 2.825, 9.7], [1.906, 10.227, 4.302], [3.645, 4.188, 7.951], [6.802, 10.462, 7.693], [8.931, 10.898, 10.791], [6.669, 2.754, 6.14], [10.138, 1.528, 3.63], [10.655, 0.116, 7.133], [4.578, 11.091, 10.81], [7.424, 7.459, 10.519]]}}, "structure_relaxed_by_dft": {"cubic_cell_side_angstrom": 11.324, "positions_angstrom": {"Nb": [[3.469, 6.673, 2.432], [9.852, 8.446, 8.401], [1.098, 8.607, 1.306], [5.532, 9.679, 4.399], [8.981, 4.855, 4.637], [0.906, 4.682, 2.549], [4.098, 7.554, 10.557], [6.433, 7.161, 2.387], [10.586, 7.872, 5.421], [3.926, 3.984, 0.392]], "O": [[10.775, 4.434, 3.8], [5.637, 10.955, 3.194], [7.494, 1.054, 7.45], [4.153, 5.942, 0.415], [10.777, 0.416, 5.309], [7.296, 5.703, 5.248], [2.89, 6.892, 9.401], [6.974, 3.605, 7.775], [2.564, 4.863, 6.399], [2.883, 6.467, 4.271], [0.166, 4.087, 1.099], [6.918, 5.64, 1.054], [10.929, 9.464, 6.89], [1.31, 6.622, 2.147], [6.087, 8.045, 0.742], [5.189, 3.706, 10.226], [4.999, 0.674, 9.166], [2.939, 4.71, 2.187], [3.129, 8.029, 0.962], [2.873, 0.653, 10.701], [9.088, 1.858, 9.986], [6.277, 10.776, 5.776], [9.785, 4.738, 6.435], [2.211, 2.716, 7.919], [0.541, 4.91, 8.339], [1.26, 0.144, 7.385], [7.454, 10.977, 9.697], [7.116, 8.637, 3.652], [4.485, 2.763, 6.894], [7.93, 8.251, 8.927], [7.953, 4.42, 10.147], [8.435, 9.071, 0.074], [9.396, 7.428, 6.801], [8.542, 0.412, 3.656], [9.985, 6.961, 9.735], [1.099, 10.424, 0.531], [5.833, 8.052, 6.036], [1.602, 2.895, 3.317], [8.589, 9.969, 7.165], [8.441, 7.31, 2.161], [5.166, 5.769, 2.812], [8.082, 4.376, 3.02], [4.766, 8.119, 3.062], [0.566, 6.172, 5.844], [9.713, 6.614, 4.349], [0.314, 1.274, 10.365], [2.852, 0.46, 2.949], [2.475, 3.747, 10.81], [2.634, 1.328, 5.355], [11.203, 0.297, 2.54], [4.949, 5.55, 6.767], [0.828, 8.046, 10.893], [1.193, 8.398, 5.145], [5.77, 7.153, 9.708], [3.945, 2.391, 1.557], [10.712, 8.581, 1.961], [7.34, 0.135, 0.955], [6.998, 2.97, 0.795], [4.15, 9.484, 10.14], [9.8, 9.188, 4.325], [10.722, 2.588, 7.926], [3.633, 9.859, 5.003], [2.113, 9.297, 2.833], [10.107, 10.054, 9.413], [0.49, 7.692, 8.276], [8.36, 2.942, 5.334], [9.109, 2.109, 1.916]], "Te": [[1.414, 0.923, 0.616], [2.96, 1.121, 7.219], [8.295, 4.37, 1.062], [7.341, 1.382, 2.325], [2.319, 6.959, 5.981], [0.589, 6.497, 9.736], [10.648, 2.858, 9.797], [3.362, 2.243, 3.467], [8.925, 9.117, 2.608], [0.232, 4.128, 6.675], [6.572, 6.548, 6.815], [6.919, 2.91, 9.752], [1.996, 10.481, 4.277], [3.712, 4.252, 7.787], [6.891, 10.506, 7.672], [8.921, 10.872, 10.832], [6.812, 2.411, 6.273], [10.204, 1.437, 3.605], [10.662, 0.027, 7.134], [4.649, 11.208, 10.771], [7.541, 7.423, 10.618]]}}, "run_times": ["melt and quench on the learned potential PET-MAD-S 1.6 (with VASP's single points, to correct its pressure), 6 runs (98 to 102 atoms): 7,329 to 10,074 s each on 4 vCPUs (AMD EPYC).", "r²SCAN+rVV10 relaxation in VASP, 6 runs (98 to 102 atoms): 715 to 2,397 s each on 16 vCPUs (AMD EPYC, Intel Xeon).", "r²SCAN response to a field in VASP, 4 runs (98 to 102 atoms): 2,043 to 2,975 s each on 16 vCPUs (AMD EPYC, Intel Xeon).", "r²SCAN+rVV10 force constants in VASP, 4 runs (98 to 102 atoms): 529 to 954 s each on 16 vCPUs (AMD EPYC, Intel Xeon).", "r²SCAN+rVV10 elastic constants in VASP, 6 runs (98 to 102 atoms): 858 to 1,390 s each on 16 vCPUs (AMD EPYC, Intel Xeon).", "HSE06 levels in VASP, 4 runs (98 to 102 atoms): 214 to 355 s each on 16 vCPUs (AMD EPYC, Intel Xeon).", "r²SCAN optical spectrum in VASP, 4 runs (98 to 102 atoms): 550 to 1,956 s each on 16 vCPUs (AMD EPYC, Intel Xeon)."]}